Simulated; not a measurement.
{"formula": "BaAl2Te4", "space_group": "P4/nbm", "property": "point defect", "of": {"defect": "Te on Al's site", "site": ["Al", "2d", 0.75, 0.25, 0.5]}, "method": {"name": "r²SCAN+rVV10 supercell at one k-point, searched from several starting structures in PBEsol, corrected for its size, and set against HSE06's band edges", "program": "VASP 6.6.1, with our DFT code for the band edges and the permittivity, and pydefect 0.10.1 for the correction", "known_error": "This sort of defect wasn't checked systematically, but donors' levels deeper than 0.1 eV were 0.4 eV from measured ones on average, and anion vacancies' 0.6 eV; formation energies were 0.5 eV off for Schottky and Frenkel pairs, nearly all in halides, and a like calculation of neutral oxygen vacancies was 0.8 eV off."}, "notes": ["Charges from +3 to −3 were calculated, in a supercell of 56 atoms whose images lie 13.4 Å apart. There, at one mean-value k-point, away from Γ, VASP relaxed 29 defect structures with PBEsol, and then, with r²SCAN+rVV10, the best at each charge that the defect held. A relaxation stops, often at its first step in the second functional, once it is predicted to gain under 4 meV more in the first or 8 meV in the second, and that gain is counted. One that runs out of steps may have up to 50 meV left. The size correction (after Kumagai and Oba) uses a static permittivity of 8.7 to 10.6 by axis. Of two sites it is on the one that is lowest at a charge of +3, by 0.15 eV in PBEsol. Its other charges were started only there, and on another site its levels may differ.", "The remaining notes are on the crystal's structure and ground state.", "The gap in r²SCAN+rVV10 is typically 20 to 30% too narrow, by our tests.", "With spin–orbit coupling a gap in r²SCAN+rVV10 is usually too narrow, so it needn't be nearer the real one than the gap without."], "caution": "Some of these results are doubtful; see the notes after them.", "structure": {"origin_choice": 2, "cell": {"a": 8.551, "c": 6.709}, "sites": [["Ba", "2a", 0.25, 0.25, 0], ["Al", "2c", 0.75, 0.25, 0], ["Al", "2d", 0.75, 0.25, 0.5], ["Te", "8m", 0.0821, 0.9179, 0.2513]], "relaxed_in": "r²SCAN+rVV10", "starting_structure": "a measured one from the Crystallography Open Database"}, "values": {"host_band_gap_eV": 2.25, "stable_charges": [2, 1, 0, -1, -2], "transition_levels": [{"charges": "+2/+1", "above_valence_band_eV": 0.06, "below_conduction_band_eV": 2.19}, {"charges": "+1/0", "above_valence_band_eV": 1.13, "below_conduction_band_eV": 1.12}, {"charges": "0/-1", "above_valence_band_eV": 1.57, "below_conduction_band_eV": 0.68}, {"charges": "-1/-2", "above_valence_band_eV": 1.95, "below_conduction_band_eV": 0.3}], "formation_energy_with_fermi_level_at_valence_band_top_eV": {"+3": 1.25, "+2": 0.48, "+1": 0.54, "0": 1.67, "-1": 3.24, "-2": 5.19, "-3": 7.48}, "formation_energy_with_fermi_level_in_mid_gap_eV": 1.66, "growth_for_these_energies": {"favours_the_defect": "most", "chemical_potentials_from_elements_at_0_K_eV": {"Te": 0.0, "Al": -1.55}, "in_equilibrium_with": ["elemental Te", "solid BaTe₃ from the Materials Project"]}, "opposite_growth": {"chemical_potentials_from_elements_at_0_K_eV": {"Te": -1.07, "Al": 0.0}, "in_equilibrium_with": ["elemental Al", "solid BaTe from the Materials Project"], "adds_to_formation_energy_eV": 2.62}, "unpaired_electrons": {"+2": 1, "+1": 0, "0": 1, "-1": 0, "-2": 1}, "capture_of_a_carrier": {"charge_before": 0, "captures": "hole", "zero_phonon_line_eV": 1.13, "relaxation_energy_eV": 0.49, "mean_phonon_energy_meV": 14, "huang_rhys_factor": 35.5, "classical_barrier_to_nonradiative_capture_eV": 0.21, "emission_peak_if_radiative_eV": 0.64, "emission_width_at_300_K_eV": 0.38}}, "ground_state": {"method": "r²SCAN+rVV10", "program": "our DFT code", "energy_above_hull_meV_per_atom": 0, "magnetic_order": "none"}, "notes_on_the_results": {"notes": ["Aligned by the mean electrostatic potential, HSE06's valence-band top lies 0.23 eV below r²SCAN+rVV10's, and its conduction-band bottom 0.10 eV above r²SCAN+rVV10's, whose gap is 1.93 eV with the supercell's settings. These values leave out spin–orbit coupling, which narrows the ground state's gap by 0.24 eV. Unless it is said below, a deep level stays put while those edges move, so its depth changes by that edge's shift.", "At a charge of +2, with one unpaired electron and 64% of the atoms' spin on four Te, it has 4 Te at 2.86 to 2.89 Å, where Al had 4 Te at 2.63 Å. At a charge of +1, it has 4 Te at 2.89 Å, where Al had 4 Te at 2.63 Å. At a charge of 0, with one unpaired electron and 80% of the atoms' spin on two Te, it has 4 Te at 2.87 to 3.27 Å and 1 Al at 3.37 Å, where Al had 4 Te at 2.63 Å and 1 Al at 3.35 Å, and lies 0.5 Å off the site. At a charge of −1, it has 3 Te at 2.83 to 2.89 Å and 1 Al at 3.25 Å, where Al had 4 Te at 2.63 Å and 1 Al at 3.35 Å (of which 1 Te is now 3.67 Å away), and lies 0.8 Å off the site. At a charge of −2, with one unpaired electron and 83% of the atoms' spin on three Te, it has 2 Te at 2.82 Å, where Al had 4 Te at 2.63 Å (of which 2 Te are now 4.33 to 4.39 Å away), and lies 2.4 Å off the site.", "At a charge of 0 the defect can capture a hole from the valence-band top, which frees 1.13 eV. The atoms then move, by 6.0 amu^½ Å in mass-weighted distance, and give 0.49 eV to phonons, so the emission peaks at 0.64 eV. Of that relaxation, 0.08 eV is the correction for the cell's size, mostly for the ions' polarisation beyond it. The motion and its forces are only those within the cell. By the forces that set off that motion, the phonons' mean energy is 14 meV, and so the Huang–Rhys factor is 36. That makes the band 0.19 eV wide at half its height in the cold, and 0.38 eV at 300 K. The two states' parabolas cross 0.21 eV up, which is the classical barrier to capture without light. Any error in HSE06's gap passes into these energies. Stiff modes rule the phonons' mean energy, so the Huang–Rhys factor is a lower bound. In our tests in GaN, this method's emission peaks were 0.15 to 0.9 eV too low.", "That near the valence-band top, and at so high a charge, (+2/+1) may not lie in the gap at all, given the error of the correction for the cell's size.", "At a charge of +3, where it isn't stable, the last carriers may be the band's own, which only so small a cell holds near the defect. The size correction reaches 1.5 eV, so the energy at a charge of +3 is less sure. The level (+2/+1) lies inside r²SCAN's own valence band, and would leave the gap if it moved with that edge to HSE06's. At a charge of −2 it has moved so far that it is really an interstitial beside a vacancy. Only the nearest neighbours are listed, so longer bonds may be left out."]}, "run_times": {"this_property": ["Our DFT code, r²SCAN single point, 2 runs (14 atoms): 11 s (24 k-points) and 13 s (72 k-points) on 4 vCPUs (AMD EPYC).", "Our DFT code, r²SCAN single point with band energies (14 atoms, 24 k-points, bands at 34 k-points): 9 s on 16 vCPUs (AMD EPYC).", "Our DFT code, r²SCAN single point with band energies, 2 runs (14 atoms): 11 s (54 k-points, bands at 4 k-points) and 12 s (24 k-points, bands at 11 k-points) on 4 vCPUs (AMD EPYC).", "Our DFT code, HSE06 single point with band energies (14 atoms, 36 k-points, bands at 1 k-point): 1.8 min on 16 vCPUs (Intel Xeon).", "Our DFT code, r²SCAN DFPT Γ-point phonons, permittivity and Born charges with their ground state (14 atoms, 36 k-points, further k-points of its own for the field's response): 14 min on 4 vCPUs (AMD EPYC 7R32).", "pydefect, finite-size charge corrections, 34 runs: 2 to 3 s each on 4 vCPUs, summing to 78 s.", "Its runs, timed or not, include those on the perfect crystal, and any on an element, but not those behind its hull of competing phases."]}}